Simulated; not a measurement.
{"formula": "NaSmP2S6", "space_group": "P2_1/c", "property": "the gap and the moments in a hybrid functional", "method": {"name": "a hybrid functional, starting from the crystal as relaxed in r²SCAN", "program": "dft", "settings": {"hybrid": "r2SCAN0"}, "run_in": "r²SCAN0", "as_run": ["The DFT code calculated the crystal as relaxed in r²SCAN, with no atom moved, in r²SCAN0, which has 25% exact exchange at every range, with the rest of exchange and correlation from r²SCAN."], "in_general": "Bands and any moments are made self-consistent in the hybrid from the ground state's magnetic order, with atoms held and without spin–orbit coupling. The less a crystal screens, the more exact exchange it needs. In our tests against 125 nonmagnetic solids' measured gaps, HSE06 was mostly nearer where PBE0 gave under 5 eV, which averaged 0.5 too wide. PBE0 was nearer above. Beyond 6.5 eV both fell short. The DFT code gives the levels and the moments, and our own scripts find the band edges among them.", "caveats": ["The 4f electrons of Sm are held in the core, so these bands lack their levels, some of which may really lie inside a gap.", "Our PAW files hold the 4f electrons of Sm in the core, as those of a trivalent ion, so its 4f moments and levels are left out unless a method treats that shell by name."]}, "notes": ["The DFT code calculated the crystal as relaxed in r²SCAN, with no atom moved, in r²SCAN0, which has 25% exact exchange at every range, with the rest of exchange and correlation from r²SCAN.", "The 4f electrons of Sm are held in the core, so these bands lack their levels, some of which may really lie inside a gap."], "structure": {"cell": {"a": 11.722, "b": 7.356, "c": 11.123, "beta": 111.6}, "sites": [["Na", "4e", 0.1425, 0.1114, 0.3764], ["Sm", "4e", 0.3473, 0.611, 0.5898], ["P", "4e", 0.1926, 0.6147, 0.2456], ["P", "4e", 0.3243, 0.1031, 0.7484], ["S", "4e", 0.0869, 0.5056, 0.3316], ["S", "4e", 0.1215, 0.6991, 0.0607], ["S", "4e", 0.2189, 0.2037, 0.131], ["S", "4e", 0.3049, 0.6863, 0.8523], ["S", "4e", 0.4065, 0.1866, 0.9348], ["S", "4e", 0.4492, 0.5207, 0.1868]], "relaxed_in": "r²SCAN", "starting_structure": "a measured one from the Crystallography Open Database"}, "values": {"band_gap_by_r²SCAN0_in_eV": 4.72}, "notes_on_the_results": {"notes": ["Band gap (r²SCAN0): 4.72 eV, indirect, from a point near k = (0.3, 0.3, −0.36) to a point near k = (0.04, 0, −0.4). The least direct gap is 4.84 eV, at Γ. r²SCAN's own gap is 3.15 eV, and its least direct gap is 3.23 eV. Here k is in the reciprocal axes of the conventional cell."]}, "run_times": {"this_calculation": ["r²SCAN0 single point with band energies (40 atoms, 9 k-points, bands at 10 k-points): 20 min on 32 vCPUs (Intel Xeon)."]}}